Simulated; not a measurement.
{"formula": "As2S3", "space_group": "P2_1/c", "property": "the elastic constants, and the bulk, shear and Young's moduli, in HSE06+D3", "method": {"name": "small strains in HSE06, starting from the crystal as relaxed in HSE06+D3", "program": "dft", "run_in": "HSE06+D3", "as_run": ["The DFT code strained the relaxed crystal in HSE06+D3. Its stresses are corrected for a coarse k-mesh by runs of r²SCAN+rVV10."], "by_quantity": ["bulk modulus: HSE06+D3, Hill's mean"], "in_general": "The crystal is relaxed in HSE06, with D3 dispersion if its ground state is in HSE06+D3 or has layers, chains or molecules, and strained slightly along each independent direction, in its magnetic order. Each cell's atoms are relaxed on a coarse k-mesh, and r²SCAN's change of stress on a fine one corrects for that, except in magnetic, correlated or nearly gapless insulators. The moduli are Hill's means at 0 K. The DFT code relaxes the crystal and each strained cell's atoms, and gives the stresses. Our own scripts combine them and fit the constants."}, "notes": ["The DFT code strained the relaxed crystal in HSE06+D3. Its stresses are corrected for a coarse k-mesh by runs of r²SCAN+rVV10."], "caution": "Some of these results are doubtful; see the notes after them.", "structure": {"cell": {"a": 4.104, "b": 9.326, "c": 12.071, "beta": 109.42}, "sites": [["As", "4e", 0.1055, 0.3086, 0.2363], ["As", "4e", 0.3793, 0.1774, 0.0119], ["S", "4e", 0.0666, 0.7035, 0.1217], ["S", "4e", 0.1636, 0.0976, 0.152], ["S", "4e", 0.3905, 0.6181, 0.8996]], "relaxed_in": "HSE06+D3", "starting_structure": "a measured one from the Crystallography Open Database"}, "values": {"bulk_modulus_in_HSE06+D3_in_GPa": 24, "shear_modulus_in_HSE06+D3_in_GPa": 18, "Young's_modulus_in_HSE06+D3_in_GPa": 44}, "notes_on_the_results": {"notes": ["Elastic constants in GPa (atoms relaxed under strains of about 1%, x along a and y in the plane of a and b): C₁₁ = 30.1, C₁₂ = 2.7, C₁₃ = 23.0, C₂₂ = 37.7, C₂₃ = 11.1, C₃₃ = 126, C₄₄ = 16.3, C₅₅ = 35.6, C₆₆ = 7.8, C₁₅ = −1.1, C₂₅ = 2.0, C₃₅ = 0.0, C₄₆ = 2.6.", "A polycrystal, by Hill's mean: bulk modulus 23.9 GPa, shear modulus 18.5 GPa, Young's modulus 44.1 GPa, Poisson's ratio 0.19. The crystal is so anisotropic that the mean is only a rough guide, since Reuss's and Voigt's bounds put the bulk modulus between 18.1 and 29.7 GPa and the shear modulus between 14.6 and 22.4 GPa.", "Held at the hybrid's lattice and not its own, and with its atoms relaxed, r²SCAN+rVV10 gives a bulk modulus of 32.0 GPa and a shear modulus of 20.3 GPa."]}, "run_times": {"this_calculation": ["r²SCAN+rVV10 relaxation in a fixed cell for the elastic constants, 9 runs (20 atoms, 48 k-points): from 47 s (6 steps) to 2.7 min (7 steps) on 16 vCPUs, summing to 15 min.", "HSE06+D3 relaxation in a fixed cell for the elastic constants, 8 runs (20 atoms, 12 k-points): from 4.0 min (3 steps) to 9.1 min (4 steps) on 16 vCPUs, summing to 50 min.", "r²SCAN+rVV10 single point for the elastic constants, 8 runs (20 atoms, 12 k-points): 16 to 30 s each on 4 vCPUs, summing to 3.5 min.", "r²SCAN+rVV10 single point for the elastic constants, 8 runs (20 atoms, 48 k-points): 7 to 28 s each on 16 vCPUs, summing to 91 s.", "Together these used 18 vCPU-hours."]}}